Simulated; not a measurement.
{"film": "amorphous InGaZnO₄ of low density (5.24 g/cm³)", "defect": "one added H", "series": "Added H atoms in amorphous InGaZnO₄ of low density (5.24 g/cm³), from site to site", "method": "Plane-wave PAW DFT in our DFT code, at the one k-point (¼, ¼, ¼) and at the film's own fixed lattice. r²SCAN found the structures, with the middle of a smooth cutoff at 330 eV in the searches and then at 540 eV. HSE06, DD-PBE0 and HISS are single points at those structures, at 510 eV. DD-PBE0 has 1/ε∞ = 0.307 of exact exchange, by the film's calculated ε∞, and HISS is a double range-separated hybrid. An even number of electrons was relaxed without spin, and then tested for a lower magnetic state in r²SCAN, but in the hybrids only at saddles with a narrow gap. \"HSE06, relaxed\" is no single point, but has each structure converged again in HSE06. At each charge DFT relaxed starting structures about the site, and for a full shell that stayed there a learned potential proposed more. The lowest form at the site was taken, which needn't be the lowest in the cell. Where hops were searched, it then settled, step by step, into any lower minimum that it reaches with its electrons kept, either over less than 0.2 eV or, if that minimum is no hop away, by a way no higher than its lowest hop. Values are for the settled form unless they say otherwise. H was searched throughout one sphere, of radius 3.5 Å about an O, so its forms lie at different places. At +1 it's a hydroxyl. At −1 it was searched as H⁻ on metal, and separately as a hydroxyl beside two electrons that metals trap within 4.2 Å of the H, and a level takes the lower of those in each method unless it says otherwise. That second search mostly began by drawing two metals together as the O between them made way. It had no learned potential, hops or settling, so how fast its form arises is unknown, and charge 0 wasn't started from it. A hop moves an O or H by over 1.5 Å to another site, or changes what an H is bonded to. It keeps any trapped electrons at every minimum and saddle on its way, and in r²SCAN has a barrier back of at least 0.15 eV. Its barrier is r²SCAN's highest saddle over the start, with no zero-point energy or correction for images. Where it has several, those within 0.1 eV of that one were tested too, and some lower ones, as where its prefactor is large. Its rate adds the waiting time over any of them that lengthens the wait by a quarter or more in some method. An untested one may still be the slowest. A rate is along that one way, and counts no time in any minimum but the start. A hop's end may fall further. A single hop may be undone, so these aren't the activation energies of diffusion. Climbing-image nudged elastic bands (NEBs) ran towards the likeliest neighbouring minima. A saddle was sought at each hump, and any that converged was relaxed down both sides, until saddles, or NEBs with no hump, joined the two ends, or a few rounds had run. The lowest hops found are given, with each sort of end in turn. Rates are from harmonic transition-state theory with quantum modes and no thermal expansion, times Skodje and Truhlar's tunnelling factor for a parabolic barrier. A prefactor is one saddle's rate divided by exp(−barrier/kT), so it includes the zero-point energy, which the barrier leaves out. Every method's rate has r²SCAN's prefactor, in which any other mode within 15 cm⁻¹ of zero counts as 15. The modes are the whole cell's, at the lower cutoff. Structures and charges are r²SCAN's. In, Ga and Zn count as bonded to O within 2.65, 2.35 and 2.5 Å, and to H within 2.45, 2.2 and 2.25. A bond to O is broken or made if it passes that by 0.15 Å on both sides. Coordinates are in Å from the O, the vacant site, the H or the middle of two H.", "film's_making": "The film is modelled by 8 cubic, periodic and stoichiometric cells of 168 atoms, with no surface and no hydrogen of their own. A learned potential cooled each from a melt, at 10 K/ps from 1,900 to 700 K, in a swollen box that it then released, which left it less dense, with wider voids. r²SCAN relaxed the cells to zero pressure, though a cube keeps a shear stress of about 1 GPa, and aged them: it put a vacancy (neutral, and +2) or a proton at each O, or a hydride beside each metal atom, relaxed, undid that and relaxed again, and kept any form that was over 0.04 eV lower with no O–O or metal–metal bond. A wider search can still find lower ones. A sputtered or ALD film isn't made so, and its structure may differ.", "known_errors": "At 34 sites r²SCAN's search was repeated with twice the effort and another seed. Of their 50 lowest barriers, 37 stayed within 0.05 eV. The rest moved by a median of 24%, and three several-fold, mostly as the defect began in another form. At the full cutoff and with opposite finite differences, 12 hops' r²SCAN prefactors moved by 0.08 of a decade (root mean square; 20%), but the harmonic approximation itself wasn't tested. Converged again in cells eight times as large, in r²SCAN at the lower cutoff, 61 barriers moved by 0.10 eV (root mean square; 12% of their mean), and most where the defect rearranges the film widely. Nine more had saddles whose filled level lay over r²SCAN's conduction edge or within 0.3 eV of it, and at least four of those ionised. Even with their electrons kept at the defect, the nine fell by 25% on average (17% in HSE06 at those structures), and two by over 75%. At the same structures, 31 r²SCAN barriers differed in VASP by 0.05 eV (root mean square; 6%). Against the RPA at the same structures, 36 barriers of defects with H were on average 12% lower in r²SCAN, and 7 to 8% in HSE06 and DD-PBE0, while HISS's scattered by 12%. For 24 of bare vacancies, the root mean square difference was 5% in HSE06 and DD-PBE0, 10% in r²SCAN and 14% in HISS. ", "lab_check": "We found no measurement of single hops in a film, or of H⁻'s, so only H⁺'s long-range diffusion was tested. For H⁺ in crystalline In₂O₃, HSE06's diffusivity at 450 °C was 6 times the measured one, within our bar of 30 times, but its activation energy was 44% (0.21 eV) too high, which misses our bar of 25%. In amorphous InGaZnO₄, HSE06's diffusivity (a geometric mean of eight cells) was off from four measured ones by a factor of 12 (from the logarithms' root mean square), within the bar of 30, being about 12 times too low at 100 °C and 19 times too high at 400. Its activation energy was 54% (0.44 eV) over the slope through those four, which misses the bar of 25%, and the other methods' were 46 to 68% over. The search was widened after the first comparison, in which HSE06 had a factor of 14 and 61%. The four are from one study, by way of a later paper's figure, of films rich in H whose ratio we took to be 1:1:1, and don't lie on one line: deuterium's slope up to 200 °C is 0.89 eV, and H's from 300 °C is 1.29. In crystalline ZnO, where we set no bar as measured slopes disagree, HSE06's diffusivity at 300 °C was about 85 times two measured ones, which traps may lower. Models of films' anneals and transistors' drift that were built on like calculations have missed their tests against measurements.", "cell": {"atoms": "In24 Ga24 Zn24 O96", "side_Å": 13.43, "film's_density_g/cm³": 5.24}, "site": "cell 1, site 167, an O that was chosen at random, apart from its cell's others", "charges": [{"charge": "+1", "start": {"hydrogen_is": "a hydroxyl", "hydrogen": [{"nearest_O_Å": 0.969, "next_O_Å": 2.28, "between_those_O_Å": 2.61, "nearest_O's_metals": "In at 2.22 Å (5 O), In at 2.25 Å (6 O), In at 2.30 Å (5 O)", "Bader_charge_e": 0.59}]}, "search": "13 relaxations at neighbouring places, 27 NEBs and 44 saddles", "hops": [{"hop": "the proton moves to another O", "saddles_on_the_way": 1, "H_moves_Å": [2.0], "film's_change": {"furthest_move": "O by 0.31 Å"}, "saddle": {"its_unstable_mode_moves_most": "H", "hydrogen": [{"nearest_O_Å": 1.158, "next_O_Å": 1.32, "between_those_O_Å": 2.35, "nearest_O's_metals": "Zn at 1.95 Å (4 O), In at 2.17 Å (5 O), In at 2.17 Å (5 O)", "Bader_charge_e": 0.61}], "atoms_within_3.5_Å_of_the_moving_H_xyz": "H 0.00 0.00 0.00; O 1.05 0.48 -0.12; O -1.18 -0.13 -0.57; In 0.39 -0.02 -2.13; Zn 0.26 2.23 0.24; In -2.82 1.15 0.01; O -1.50 2.72 0.64; In -2.31 -1.83 -1.39; In 3.11 1.12 0.03; O 1.94 -1.35 -2.32; O -0.81 -1.67 -2.91; O -1.72 -3.02 0.22", "imaginary_wavenumber_cm⁻¹": 1048}, "end": {"hydrogen_is": "a hydroxyl", "hydrogen": [{"nearest_O_Å": 0.965, "next_O_Å": 2.75, "between_those_O_Å": 2.71, "nearest_O's_metals": "Zn at 1.99 Å (4 O), In at 2.16 Å (5 O), In at 2.24 Å (5 O)", "Bader_charge_e": 0.6}]}, "end_over_the_start_eV": {"r²SCAN": 0.14, "HSE06": 0.14, "DD-PBE0": 0.14, "HISS": 0.15, "HSE06, relaxed": 0.14}, "barrier_eV": {"r²SCAN": 0.63, "HSE06": 0.68, "DD-PBE0": 0.72, "HISS": 0.79, "HSE06, relaxed": 0.67}, "barrier's_range_across_methods": {"eV": 0.16, "percent_of_their_mean": 23}, "zero-point_change_eV": -0.13, "rates": {"100 °C": {"prefactor_THz": 630.0, "log10_of_the_rate_per_second": {"r²SCAN": 6.3, "HSE06": 5.7, "DD-PBE0": 5.1, "HISS": 4.1, "HSE06, relaxed": 5.7}, "range_in_decades": 2.2, "H's_rate_over_D's": 5.3}, "250 °C": {"prefactor_THz": 150.0, "log10_of_the_rate_per_second": {"r²SCAN": 8.1, "HSE06": 7.6, "DD-PBE0": 7.2, "HISS": 6.5, "HSE06, relaxed": 7.7}, "range_in_decades": 1.6, "H's_rate_over_D's": 3.2}, "400 °C": {"prefactor_THz": 71.0, "log10_of_the_rate_per_second": {"r²SCAN": 9.1, "HSE06": 8.8, "DD-PBE0": 8.5, "HISS": 7.9, "HSE06, relaxed": 8.8}, "range_in_decades": 1.2, "H's_rate_over_D's": 2.5}}}, {"hop": "the proton moves to another O", "saddles_on_the_way": 1, "H_moves_Å": [1.14], "film's_change": {"furthest_move": "O by 0.67 Å", "move_over_0.5_Å": "3 O", "bonds_broken": "1 In–O and 1 Ga–O"}, "saddle": {"its_unstable_mode_moves_most": "H", "hydrogen": [{"nearest_O_Å": 1.208, "next_O_Å": 1.27, "between_those_O_Å": 2.39, "nearest_O's_metals": "In at 2.03 Å (5 O), In at 2.18 Å (6 O)", "Bader_charge_e": 0.61}], "atoms_within_3.5_Å_of_the_moving_H_xyz": "H 0.00 0.00 0.00; O -0.28 -1.17 0.11; O -0.06 1.08 -0.66; In -1.23 -0.47 -1.72; In 0.88 -2.42 1.21; O -2.74 0.65 -0.64; In 1.62 1.22 -2.06; In -1.61 2.45 -0.11; O -1.75 0.77 2.34; O 2.51 1.78 -0.30; O 0.40 -0.33 -3.09; O 0.88 -1.32 2.98", "imaginary_wavenumber_cm⁻¹": 1118}, "end": {"hydrogen_is": "a hydroxyl", "hydrogen": [{"nearest_O_Å": 0.972, "next_O_Å": 2.24, "between_those_O_Å": 2.79, "nearest_O's_metals": "In at 2.08 Å (5 O), In at 2.19 Å (6 O)", "Bader_charge_e": 0.6}]}, "end_over_the_start_eV": {"r²SCAN": 0.45, "HSE06": 0.45, "DD-PBE0": 0.43, "HISS": 0.4, "HSE06, relaxed": 0.43}, "barrier_eV": {"r²SCAN": 0.75, "HSE06": 0.75, "DD-PBE0": 0.76, "HISS": 0.76, "HSE06, relaxed": 0.74}, "barrier's_range_across_methods": {"eV": 0.02, "percent_of_their_mean": 3}, "zero-point_change_eV": -0.11, "rates": {"100 °C": {"prefactor_THz": 2000.0, "log10_of_the_rate_per_second": {"r²SCAN": 5.2, "HSE06": 5.2, "DD-PBE0": 5.0, "HISS": 5.0, "HSE06, relaxed": 5.3}, "range_in_decades": 0.3, "H's_rate_over_D's": 5.7}, "250 °C": {"prefactor_THz": 520.0, "log10_of_the_rate_per_second": {"r²SCAN": 7.5, "HSE06": 7.5, "DD-PBE0": 7.4, "HISS": 7.4, "HSE06, relaxed": 7.6}, "range_in_decades": 0.2, "H's_rate_over_D's": 3.4}, "400 °C": {"prefactor_THz": 260.0, "log10_of_the_rate_per_second": {"r²SCAN": 8.8, "HSE06": 8.8, "DD-PBE0": 8.7, "HISS": 8.7, "HSE06, relaxed": 8.9}, "range_in_decades": 0.2, "H's_rate_over_D's": 2.6}}}, {"hop": "the proton moves to another O", "saddles_on_the_way": 2, "at_the_highest": "H turns on its O", "H_moves_Å": [3.29], "film's_change": {"furthest_move": "O by 0.46 Å"}, "saddle": {"its_unstable_mode_moves_most": "H", "hydrogen": [{"nearest_O_Å": 0.966, "next_O_Å": 2.11, "between_those_O_Å": 2.86, "nearest_O's_metals": "In at 2.24 Å (5 O), In at 2.26 Å (5 O), In at 2.35 Å (6 O)", "Bader_charge_e": 0.55}], "atoms_within_3.5_Å_of_the_moving_H_xyz": "H 0.00 0.00 0.00; O -0.48 -0.75 -0.38; O -0.48 1.43 1.48; Zn 1.31 0.82 1.49; In -2.16 0.21 0.79; In 1.53 -1.17 -1.27; O 2.15 -0.66 0.63; O 1.01 2.14 -1.00; Zn -0.75 2.65 -0.29; O -2.30 1.58 -0.70; In -1.34 -2.92 -0.63; O 1.40 -0.07 -3.00; O -2.88 -1.77 0.33; Ga 0.98 1.71 -2.80; O 0.24 -2.81 -2.04", "imaginary_wavenumber_cm⁻¹": 513}, "end": {"hydrogen_is": "a hydroxyl", "hydrogen": [{"nearest_O_Å": 0.978, "next_O_Å": 1.96, "between_those_O_Å": 2.68, "nearest_O's_metals": "Zn at 2.02 Å (4 O), Zn at 2.05 Å (5 O), In at 2.29 Å (6 O)", "Bader_charge_e": 0.59}]}, "end_over_the_start_eV": {"r²SCAN": -0.01, "HSE06": -0.03, "DD-PBE0": -0.04, "HISS": -0.05, "HSE06, relaxed": -0.03}, "barrier_eV": {"r²SCAN": 0.97, "HSE06": 1.02, "DD-PBE0": 1.04, "HISS": 1.08, "HSE06, relaxed": 1.03}, "barrier's_range_across_methods": {"eV": 0.11, "percent_of_their_mean": 11}, "zero-point_change_eV": -0.06, "rates": {"100 °C": {"prefactor_THz": 180.0, "log10_of_the_rate_per_second": {"r²SCAN": 1.2, "HSE06": 0.4, "DD-PBE0": 0.2, "HISS": -0.3, "HSE06, relaxed": 0.4}, "range_in_decades": 1.5, "H's_rate_over_D's": 1.6}, "250 °C": {"prefactor_THz": 140.0, "log10_of_the_rate_per_second": {"r²SCAN": 4.8, "HSE06": 4.3, "DD-PBE0": 4.1, "HISS": 3.8, "HSE06, relaxed": 4.3}, "range_in_decades": 1.0, "H's_rate_over_D's": 1.5}, "400 °C": {"prefactor_THz": 130.0, "log10_of_the_rate_per_second": {"r²SCAN": 6.9, "HSE06": 6.5, "DD-PBE0": 6.3, "HISS": 6.1, "HSE06, relaxed": 6.4}, "range_in_decades": 0.8, "H's_rate_over_D's": 1.4}}}]}, {"charge": "−1", "start": {"hydrogen_is": "H on metal", "hydrogen": [{"nearest_O_Å": 2.675, "its_metals": "Zn at 1.59 Å (3 O), Zn at 1.71 Å (3 O)", "Bader_charge_e": -0.41}]}, "search": "22 relaxations at neighbouring places, 17 NEBs and 25 saddles", "ionising": "It can give electrons to the conduction band, as it becomes a hydroxyl. In r²SCAN the lowest such way found has its top 1.58 eV over the start. That is only an upper bound, and has no rate, since the band lies well over its true edge at this k-point.", "hops": [{"hop": "H moves among the metals", "saddles_on_the_way": 3, "H_moves_Å": [2.94], "film's_change": {"furthest_move": "In by 1.43 Å", "move_over_0.5_Å": "1 In, 3 Zn and 2 O", "bonds_broken": "2 In–O and 2 Zn–O", "bonds_made": "3 Zn–O"}, "saddle": {"its_unstable_mode_moves_most": "H", "hydrogen": [{"nearest_O_Å": 2.452, "its_metals": "Zn at 1.80 Å (4 O), In at 2.01 Å (4 O)", "Bader_charge_e": -0.44}], "atoms_within_3.5_Å_of_the_moving_H_xyz": "H 0.00 0.00 0.00; Zn 0.18 1.41 -1.11; In 0.40 -1.88 -0.59; O 1.48 0.11 -1.95; Zn -1.48 -0.88 1.89; O -0.19 -2.15 1.40; O -1.11 0.51 -2.68; O -2.90 -0.21 0.73; O -1.30 -2.40 -1.59; O -1.23 2.83 -1.15; O -1.30 0.78 3.00", "imaginary_wavenumber_cm⁻¹": 83}, "end": {"hydrogen_is": "H on metal", "hydrogen": [{"nearest_O_Å": 2.355, "its_metals": "In at 1.70 Å (3 O)", "Bader_charge_e": -0.25}]}, "end_over_the_start_eV": {"r²SCAN": -0.33, "HSE06": -0.3, "DD-PBE0": -0.29, "HISS": -0.31, "HSE06, relaxed": -0.29}, "barrier_eV": {"r²SCAN": 0.59, "HSE06": 0.83, "DD-PBE0": 0.96, "HISS": 1.17, "HSE06, relaxed": 0.84}, "barrier's_range_across_methods": {"eV": 0.58, "percent_of_their_mean": 66}, "zero-point_change_eV": -0.14, "rates": {"100 °C": {"prefactor_THz": 72.0, "log10_of_the_rate_per_second": {"r²SCAN": 5.9, "HSE06": 2.6, "DD-PBE0": 0.8, "HISS": -1.9, "HSE06, relaxed": 2.5}, "range_in_decades": 7.8, "H's_rate_over_D's": 1.5}, "250 °C": {"prefactor_THz": 32.0, "log10_of_the_rate_per_second": {"r²SCAN": 7.8, "HSE06": 5.5, "DD-PBE0": 4.2, "HISS": 2.3, "HSE06, relaxed": 5.4}, "range_in_decades": 5.6, "H's_rate_over_D's": 1.3}, "400 °C": {"prefactor_THz": 22.0, "log10_of_the_rate_per_second": {"r²SCAN": 8.9, "HSE06": 7.1, "DD-PBE0": 6.1, "HISS": 4.6, "HSE06, relaxed": 7.0}, "range_in_decades": 4.3, "H's_rate_over_D's": 1.2}}}, {"hop": "from H on metal to a hydroxyl", "saddles_on_the_way": 2, "H_moves_Å": [2.15], "film's_change": {"furthest_move": "O by 1.06 Å", "move_over_0.5_Å": "2 O and 3 Zn", "bonds_broken": "3 Zn–O", "bonds_made": "1 Ga–O and 3 Zn–O"}, "saddle": {"its_unstable_mode_moves_most": "H", "hydrogen": [{"nearest_O_Å": 1.39, "next_O_Å": 2.85, "between_those_O_Å": 2.77, "nearest_O's_metals": "In at 2.08 Å (5 O), Zn at 2.11 Å (3 O), In at 2.14 Å (5 O)", "its_metals": "Zn at 1.75 Å (3 O), Zn at 2.00 Å (3 O)", "Bader_charge_e": 0.05}], "atoms_within_3.5_Å_of_the_moving_H_xyz": "H 0.00 0.00 0.00; O 0.71 0.27 -1.16; Zn -0.34 1.72 -0.06; Zn -1.27 -0.41 1.50; O -1.88 0.20 -2.13; O -0.64 -2.32 1.74; In 2.58 1.18 -1.12; In -0.08 0.10 -3.14; O 1.24 2.94 -0.35; O 2.91 1.15 0.96; O -1.89 2.81 -0.52; O -3.29 -0.24 0.98", "imaginary_wavenumber_cm⁻¹": 1443}, "end": {"hydrogen_is": "a hydroxyl", "hydrogen": [{"nearest_O_Å": 0.975, "next_O_Å": 2.58, "between_those_O_Å": 2.85, "nearest_O's_metals": "In at 2.09 Å (5 O), In at 2.15 Å (5 O)", "Bader_charge_e": 0.54}], "trapped_electrons": {"of_the_highest_filled_level": "Zn with 3 O has 22% (and gains 0.48 e), Zn with 3 O has 21% (and gains 0.56 e)", "closest_of_those_metals": "Zn–Zn at 2.55 Å, against 4.92 in the perfect film"}}, "end_over_the_start_eV": {"r²SCAN": 0.7, "HSE06": 0.8, "DD-PBE0": 0.93, "HISS": 1.15, "HSE06, relaxed": 0.79}, "barrier_eV": {"r²SCAN": 1.61, "HSE06": 1.8, "DD-PBE0": 1.96, "HISS": 2.21, "HSE06, relaxed": 1.8}, "barrier's_range_across_methods": {"eV": 0.6, "percent_of_their_mean": 32}, "zero-point_change_eV": -0.16, "rates": {"100 °C": {"prefactor_THz": 52000.0, "log10_of_the_rate_per_second": {"r²SCAN": -5.0, "HSE06": -7.6, "DD-PBE0": -9.7, "HISS": -13.2, "HSE06, relaxed": -7.7}, "range_in_decades": 8.1, "H's_rate_over_D's": 7.0}, "250 °C": {"prefactor_THz": 7200.0, "log10_of_the_rate_per_second": {"r²SCAN": 0.4, "HSE06": -1.5, "DD-PBE0": -3.0, "HISS": -5.4, "HSE06, relaxed": -1.5}, "range_in_decades": 5.8, "H's_rate_over_D's": 2.6}, "400 °C": {"prefactor_THz": 3600.0, "log10_of_the_rate_per_second": {"r²SCAN": 3.5, "HSE06": 2.1, "DD-PBE0": 0.9, "HISS": -1.0, "HSE06, relaxed": 2.1}, "range_in_decades": 4.5, "H's_rate_over_D's": 2.0}}, "notes": ["Its prefactor is unusually large, as the modes are much softer at the saddle. The harmonic rate may be too high, or another of its saddles may limit it."]}]}], "note_on_the_runs": "A run of rough relaxations has up to four, with the time of all and the steps of the longest.", "run_times": ["rough r²SCAN relaxations of a search, in our DFT code, 10 runs (169 atoms): 72 to 585 s each on 8 vCPUs (AMD EPYC).", "rough r²SCAN bands, with their saddles and descents, in our DFT code, 44 runs (169 atoms): 211 to 2,559 s each on 8 vCPUs (AMD EPYC, Intel Xeon).", "r²SCAN saddle search and single point, in our DFT code, 6 runs (169 atoms): 280 to 407 s each on 8 vCPUs (AMD EPYC).", "single points in HSE06, DD-PBE0, HISS, with the search for lower states, in our DFT code, 9 runs (169 atoms): 38 to 112 s each on one H200.", "HSE06 saddle search and single point, in our DFT code, 5 runs (169 atoms): 31 to 41 s each on one H200.", "r²SCAN relaxation and single point, in our DFT code, 5 runs (169 atoms): 277 to 364 s each on 8 vCPUs (AMD EPYC).", "HSE06 relaxation and single point, in our DFT code, 5 runs (169 atoms): 23 to 35 s each on one H200.", "the whole cell's rough r²SCAN force constants, by finite differences, in our DFT code, 7 runs (169 atoms): 174 to 217 s each on one H200.", "single points in HSE06, DD-PBE0, HISS, with the search for lower states, in our DFT code (169 atoms): 44 s on one H100."]}